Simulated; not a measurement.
{"formula": "CsSnBr3", "space_group": "P4/mbm", "property": "effective masses", "method": {"name": "r²SCAN+rVV10 without spin–orbit coupling or phonons, as the bare bands' conductivity masses, averaged over each edge's carriers at 300 K", "program": "The DFT code and BoltzTraP2 26.3.1", "known_error": "In our tests against HSE06 with spin–orbit coupling, r²SCAN's mean masses were 8% off for the electrons of 12 semiconductors and 13% off for the holes of nine, which were mostly too light."}, "notes": ["A carrier's mass is the harmonic mean over directions.", "The distance to the next band is the least at one k-point, among the states within 0.1 eV of the edge.", "Spin–orbit coupling on its heavy atoms can change the masses markedly.", "The remaining notes are on the crystal's structure and ground state.", "With spin–orbit coupling a gap in r²SCAN+rVV10 is usually too narrow, so it needn't be nearer the real one than the gap without."], "caution": "The crystal's structure or ground state is in some doubt; see the notes after the results.", "structure": {"cell": {"a": 8.068, "c": 5.842}, "sites": [["Cs", "2c", 0, 0.5, 0.5], ["Sn", "2a", 0, 0, 0], ["Br", "2b", 0, 0, 0.5], ["Br", "4g", 0.2024, 0.7024, 0]], "relaxed_in": "r²SCAN+rVV10", "starting_structure": "a calculated one from the Alexandria database"}, "values": {"electron_mass_mₑ": 0.18, "electron_masses_by_direction_mₑ": {"in the ab plane": 0.95, "along c": 0.068}, "electron_density_of_states_mass_mₑ": 0.37, "effective_density_of_conduction_states_at_300_K_per_cm3": 5.7e+18, "conduction_bottom_at": "Z", "distance_to_the_next_conduction_band_eV": 0.09, "hole_mass_mₑ": 0.09, "hole_masses_by_direction_mₑ": {"in the ab plane": 0.1, "along c": 0.074}, "hole_density_of_states_mass_mₑ": 0.084, "effective_density_of_valence_states_at_300_K_per_cm3": 6.1e+17, "valence_top_at": "Z", "distance_to_the_next_valence_band_eV": 1.89}, "ground_state": {"method": "r²SCAN+rVV10", "program": "dft", "energy_above_hull_meV_per_atom": 1, "magnetic_order": "none"}, "notes_on_the_results": {"notes": ["The remaining notes are on the crystal's structure and ground state.", "At its size, the gap in r²SCAN+rVV10 is typically 20 to 40% too narrow, by our tests, and can be under half the real one."]}, "run_times": {"this_property": ["r²SCAN+rVV10 single point with band energies (10 atoms, 24 k-points, bands at 24 k-points): 13 s on 4 vCPUs (Intel Xeon).", "r²SCAN+rVV10 single point with band energies, 5 runs (10 atoms, 24 k-points): from 5 s (bands at 226 k-points) to 22 s (bands at 320 k-points) on 16 vCPUs, summing to 65 s.", "BoltzTraP2, band interpolation and Boltzmann transport (10 atoms, 4 bands, 588 irreducible k-points): 13 s on 4 vCPUs (AMD EPYC).", "Together these used 19 vCPU-minutes."]}}